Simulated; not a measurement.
{"step": "Si–Si + H₂ → Si–H + H–Si", "site": "a vacancy of O", "place": "2.6 Å into the amorphous SiO₂ from interface 1, Si(110) under SiO₂", "stack": "SiO₂ on Si(110)", "series": ["the reactions of one O vacancy (at O177, a vacancy of O) in a stack of SiO₂ on Si(110), by the reagent", "the step Si–Si + H₂ → Si–H + H–Si, at the O vacancy of amorphous SiO₂ in a stack of SiO₂ on Si(110), by its depth at interface 1, Si(110) under SiO₂"], "model": "The clean cell has 231 atoms and is 10.9 × 11.5 Å in the plane. It repeats 19 Å of Si and 12 Å of amorphous SiO₂, with no vacuum. In the plane the Si has r²SCAN's lattice constant (a = 5.444 Å). The film is one small, fully bonded network of about 2.3 g/cm³, which stands in for the glass. The channel's atoms with one, two and three bonds to O number 10, 1 and 0 at interface 1, and 10, 0 and 0 at interface 2. The cell is one of 48 networks that were annealed by switching bonds under a model of springs, with six H atoms on chosen sorts of site. The learned potential PET-MAD relaxed the lowest, and r²SCAN chose among eight for a low energy, a clean gap, a small field in the channel and a usual density. The cell was aged until 47 anneals and pushes with PET-MAD proposed nothing that r²SCAN put 0.01 eV lower. r²SCAN then relaxed its atoms and its period. A real interface has many local structures, and this is only one.", "method": "Plane-wave PAW DFT in our DFT code, with waves that fade out about a cutoff of 510 eV and end at 561, the one k-point (¼, ¼, ¼) and 0.01 eV of Gaussian smearing. A model of springs sketched routes for this step, with its possible partners and the sides from which they meet. A learned potential followed those, and proposed 2 routes. The meta-GGA r²SCAN took a single point at each one's top, and relaxed the ends of each, with all atoms free in a fixed lattice. It ran a climbing-image nudged elastic band of five inner images on 2 of them, and the one with about the lowest top is given, with a preference for the named bonds and for low ends. The screened hybrid HSE06 then relaxed that route's ends and band again. The values in the double range-separated hybrid HISS are single points on HSE06's structures. The values in r²SCAN+rVV10 and the GGA RPBE are single points on r²SCAN's structures. The periodic images of each stage's fitted dipole are removed by this study's own model of layered dielectrics. Every functional's start, top and end were solved with a search for lower electronic states. This is one step at one site of one model, and another mechanism can be lower. The energies have no vibrations, tunnelling or temperature.", "known_errors": "Against 10 measured activation energies of H₂'s reaction with dangling bonds and of the H's loss, with zero-point terms, HSE06 was 0.35 eV off on average (16% of their size). That missed our marks, but beat predicting no change between like cases. The others' mean misses were: HISS 0.36 eV (17%), r²SCAN 0.39 eV (18%). At the Si and Ge of a channel, its barriers counted from H₂ in the gas were on average 0.33 eV too low (21%), and its energies to free an H atom 0.48 eV too high (18%). Some of the measured barriers count from H₂ dissolved in the oxide, which could move that first error by 0.1 eV (6%) either way. Those are all in Si, SiGe, SiC or SiO₂, and no other material's, passivant's or step's energy was checked. In 162 cases drawn at random, a wider search from another seed found a top over 0.1 eV lower in r²SCAN for 11, by up to 1.05 eV (65% of its barrier). In 124 cases, VASP's r²SCAN barrier on the same structures differed by 0.01 eV on average (0.9%). A site alone was relaxed once from the clean stack's structure, with no search for lower forms. ", "notes": ["In HSE06 and r²SCAN an atom over 5 Å away moves by over 0.4 Å between the ends, so the energies may include a change in the stack itself."], "conventions": "The reaction energy is the end's less the start's. Each is this route's own local minimum, with the reactants or the products side by side, and their lowest form can lie well under it. Atoms keep their numbers in the clean stack, but for added ones and the site's own H, which follow those, and z runs across the layers. Each near atom is given in one periodic image, so a bond may cross the cell's edge. An IAO charge is an atom's charge in our DFT code's intrinsic atomic orbitals.", "bonds_in_HSE06": {"broken": ["Si132–Si155", "H232–H233"], "formed": ["Si132–H233", "Si155–H232"]}, "barrier_eV": {"HSE06": 2.16, "HISS": 2.29, "r²SCAN": 2.16, "r²SCAN+rVV10": 2.17, "RPBE": 2.2}, "reverse_barrier_eV": {"HSE06": 2.97, "HISS": 3.27, "r²SCAN": 2.93, "r²SCAN+rVV10": 2.92, "RPBE": 2.58}, "reaction_energy_eV": {"HSE06": -0.8, "HISS": -0.97, "r²SCAN": -0.77, "r²SCAN+rVV10": -0.74, "RPBE": -0.38}, "eV over the neutral site alone and H₂ in the gas": {"start": {"HSE06": 0.11, "HISS": 0.08, "r²SCAN": 0.03, "r²SCAN+rVV10": -0.07, "RPBE": 0.32}, "top": {"HSE06": 2.28, "HISS": 2.38, "r²SCAN": 2.19, "r²SCAN+rVV10": 2.1, "RPBE": 2.52}, "end": {"HSE06": -0.69, "HISS": -0.89, "r²SCAN": -0.74, "r²SCAN+rVV10": -0.82, "RPBE": -0.06}}, "agreement_of_the_functionals": {"spread_of_the_barrier": "0.13 eV, or 6% of HSE06's barrier", "all_give_the_reaction_energy_one_sign": true}, "paths": {"HSE06": {"distance_along_it_angstrom": [0.0, 1.73, 3.3, 4.71, 5.82, 7.2, 8.41], "uncorrected_energy_eV": [0.0, 0.09, 0.47, 2.16, -0.08, -0.66, -0.8], "lengths_angstrom": {"Si132–Si155": [2.43, 2.44, 2.47, 2.8, 3.32, 3.56, 3.57], "Si132–H233": [4.06, 3.11, 2.56, 1.97, 1.44, 1.45, 1.46], "Si155–H232": [4.33, 3.27, 2.59, 1.74, 1.48, 1.46, 1.46], "H232–H233": [0.74, 0.74, 0.74, 1.05, 1.73, 1.97, 2.15]}}, "r²SCAN": {"distance_along_it_angstrom": [0.0, 1.24, 2.95, 4.67, 5.92, 7.3, 8.42], "uncorrected_energy_eV": [0.0, 0.06, 0.37, 2.16, -0.14, -0.64, -0.77], "lengths_angstrom": {"Si132–Si155": [2.43, 2.43, 2.45, 2.8, 3.36, 3.55, 3.56], "Si132–H233": [4.08, 3.14, 2.55, 1.97, 1.44, 1.45, 1.46], "Si155–H232": [4.31, 3.96, 2.86, 1.75, 1.47, 1.46, 1.46], "H232–H233": [0.74, 0.74, 0.74, 1.06, 1.76, 2.02, 2.21]}}}, "hydrogen's_vibrations_in_r²SCAN": {"moving_atoms_with_all_others_held": ["H232", "H233"], "harmonic_modes_per_cm": {"start": [140, 213, 320, 347, 389, 4419], "top": ["1235i", 586, 1046, 1123, 1487, 1929], "end": [801, 825, 852, 975, 2292, 2324], "H₂ in the gas": [4437]}, "zero_point_energy_to_add_eV": {"barrier": {"H": 0.021, "D": 0.015}, "top_over_H₂_in_the_gas": {"H": 0.11, "D": 0.08}, "reverse_barrier": {"H": -0.118, "D": -0.083}, "reaction_energy": {"H": 0.139, "D": 0.098}}}, "rates": {"about": "Estimates as (kT/h) exp(−barrier/kT), with any zero-point term above, and with no entropy or tunnelling. They are for atoms that already lie as at that end, so the supply of a reactant isn't in them. A barrier under 0.15 eV has none, nor has a path with no top between its ends, or an end that is held or that lies over a dip. The isotope ratio is from the harmonic partition functions of the modes above. An error of 0.1 eV is a factor of 18 at 125 °C, and of 6 at 400 °C.", "forward at 125 °C": {"log10_per_second": {"HSE06": -14.7, "HISS": -16.3, "r²SCAN": -14.7, "r²SCAN+rVV10": -14.8, "RPBE": -15.2}, "spread_in_decades": 1.6, "rate_over_that_with_D_for_every_moving_H": 2.0}, "forward at 400 °C": {"log10_per_second": {"HSE06": -3.2, "HISS": -4.2, "r²SCAN": -3.2, "r²SCAN+rVV10": -3.3, "RPBE": -3.5}, "spread_in_decades": 1.0, "rate_over_that_with_D_for_every_moving_H": 2.0}, "reverse at 125 °C": {"log10_per_second": {"HSE06": -23.2, "HISS": -27.0, "r²SCAN": -22.7, "r²SCAN+rVV10": -22.5, "RPBE": -18.2}, "spread_in_decades": 8.8, "rate_over_that_with_D_for_every_moving_H": 2.9}, "reverse at 400 °C": {"log10_per_second": {"HSE06": -8.2, "HISS": -10.5, "r²SCAN": -7.9, "r²SCAN+rVV10": -7.8, "RPBE": -5.3}, "spread_in_decades": 5.2, "rate_over_that_with_D_for_every_moving_H": 2.0}}, "electrons_in_HSE06": {"gap of Si, eV": 1.13, "start": {"iao_charges": {"H232": 0.0, "H233": 0.0, "Si155": 1.37, "Si132": 1.42}}, "top": {"iao_charges": {"H232": -0.16, "H233": 0.05, "Si155": 1.53, "Si132": 1.38}}, "end": {"iao_charges": {"H232": -0.17, "H233": -0.18, "Si155": 1.54, "Si132": 1.57}}}, "ends_in_HSE06": {"start": [{"atom": "H232", "bonds_angstrom": {"H233": 0.742}}, {"atom": "H233", "bonds_angstrom": {"H232": 0.742}}, {"atom": "Si155", "bonds_angstrom": {"O170": 1.628, "O207": 1.63, "O193": 1.636, "Si132": 2.429}, "bond_angles_degrees": [96.3, 104.8, 107.3, 108.7, 111.5, 127.2]}, {"atom": "Si132", "bonds_angstrom": {"O194": 1.612, "O190": 1.621, "O180": 1.624, "Si155": 2.429}, "bond_angles_degrees": [98.7, 104.5, 106.4, 108.6, 112.6, 123.6]}], "end": [{"atom": "H232", "bonds_angstrom": {"Si155": 1.46}}, {"atom": "H233", "bonds_angstrom": {"Si132": 1.458}}, {"atom": "Si155", "bonds_angstrom": {"H232": 1.46, "O207": 1.613, "O193": 1.617, "O170": 1.627}, "bond_angles_degrees": [106.5, 107.0, 109.9, 110.4, 111.1, 111.9]}, {"atom": "Si132", "bonds_angstrom": {"H233": 1.458, "O194": 1.599, "O180": 1.609, "O190": 1.612}, "bond_angles_degrees": [106.0, 108.2, 108.2, 111.0, 111.6, 111.8]}]}, "near_atoms_in_HSE06_angstrom": {"start": {"H233": [2.38, 2.13, -0.01], "H232": [2.53, 1.42, -0.17], "Si155": [-1.04, -1.03, -0.43], "Si132": [-0.8, 0.23, 1.64], "O170": [-2.04, -0.22, -1.42], "O190": [0.62, 0.73, 2.23], "O193": [0.16, -1.65, -1.35], "O207": [-1.77, -2.33, 0.24], "O161": [0.11, 2.27, -1.77], "O180": [-1.87, 1.44, 1.76], "O194": [-1.35, -0.89, 2.67], "O197": [3.34, -0.41, -1.5], "Si109": [2.42, -0.18, -2.84], "Si112": [1.19, 1.88, -2.95], "O166": [-0.14, 3.63, 0.35], "Si118": [0.93, -1.97, -2.79], "Si138": [1.67, 1.71, 2.97], "Si137": [-0.51, 3.66, -1.19], "Si111": [-2.98, -0.19, -2.78], "O163": [-0.02, -3.22, 2.6], "O191": [3.13, 1.15, 2.62], "O183": [1.51, 3.19, 2.34], "Si139": [-1.2, -2.34, 3.32], "Si142": [-2.33, -3.84, 0.25], "Si141": [-2.38, 2.82, 2.42], "O222": [4.36, -0.59, 0.87], "Si159": [0.27, 4.07, 1.83], "O220": [-1.1, 3.79, 2.67], "Si156": [4.5, 0.46, 2.09], "O176": [-2.35, -4.35, -1.28], "O186": [3.44, 3.92, -1.61], "H127": [-1.83, 0.19, 5.41]}, "top, those over 0.1 Å from the start": {"H233": [0.0, 0.0, 0.0], "H232": [0.44, -0.09, -0.95], "Si155": [-0.92, -1.15, -0.66], "Si132": [-0.85, 0.26, 1.76], "O190": [0.57, 0.76, 2.4], "O193": [-0.07, -2.18, -1.61], "O207": [-1.67, -2.25, 0.29], "O180": [-1.92, 1.48, 1.86], "Si109": [2.33, -0.23, -2.79], "Si118": [0.93, -2.13, -2.93], "Si142": [-2.28, -3.76, 0.27]}, "end, those over 0.1 Å from the start": {"H233": [-0.86, 0.94, 0.66], "H232": [0.12, -0.83, -0.04], "Si155": [-0.9, -1.53, -0.81], "Si132": [-0.91, 0.58, 2.07], "O170": [-1.86, -0.46, -1.56], "O190": [0.52, 0.79, 2.78], "O193": [-0.13, -2.48, -1.87], "O207": [-1.78, -2.52, 0.12], "O161": [0.19, 2.2, -1.69], "O180": [-2.06, 1.47, 2.78], "O194": [-1.35, -0.94, 2.28], "O197": [3.25, -0.55, -1.48], "Si109": [2.33, -0.36, -2.83], "Si112": [1.19, 1.74, -2.93], "Si118": [0.99, -2.3, -3.08], "Si138": [1.73, 1.79, 3.11], "Si111": [-2.9, -0.35, -2.86], "O191": [3.08, 1.15, 2.53], "Si139": [-1.22, -2.27, 3.15], "Si142": [-2.4, -4.0, 0.24], "Si141": [-2.43, 3.03, 2.82], "O220": [-1.07, 3.89, 2.76], "O176": [-2.47, -4.58, -1.26], "O186": [3.47, 3.73, -1.57], "H127": [-1.85, 0.35, 5.37]}}, "other_routes_in_r²SCAN": ["Its top lies 0.04 eV over the given one's."], "run_times": ["r²SCAN relaxation in our DFT code (231 atoms): 48 s on 16 vCPUs (AMD EPYC).", "r²SCAN single point with a search for lower states in our DFT code, 5 runs (230 to 232 atoms): 91 to 200 s each on 16 vCPUs (AMD EPYC, Intel Xeon, Intel Xeon 6975P-C).", "sketches of the reaction's routes from a model of springs: 4 s on 2 vCPUs (AMD EPYC).", "searches for saddles and their ends with a learned potential, and not DFT (232 atoms): 56 s on one shared H100.", "r²SCAN single point in our DFT code, 2 runs (232 atoms): 59 to 67 s each on 16 vCPUs (Intel Xeon).", "r²SCAN relaxation of a reaction's end in our DFT code, 5 runs (230 to 232 atoms): 59 to 227 s each on 16 vCPUs (AMD EPYC, Intel Xeon).", "r²SCAN elastic band in our DFT code, 2 runs (232 atoms): 918 to 1,612 s each on 16 vCPUs (AMD EPYC, Intel Xeon).", "HSE06 relaxation in our DFT code (231 atoms): 241 s on 16 vCPUs (AMD EPYC).", "HSE06 single point with a search for lower states in our DFT code, 2 runs (230 to 231 atoms): 29 to 36 s each on one H100.", "HSE06 relaxation of a reaction's end in our DFT code, 3 runs (230 to 232 atoms): 242 to 549 s each on 16 vCPUs (Intel Xeon, Intel Xeon 6975P-C).", "HSE06 elastic band in our DFT code (232 atoms): 3,328 s on 32 vCPUs (Intel Xeon).", "HSE06 single point with a search for lower states in our DFT code, 3 runs (232 atoms): 718 to 1,807 s each on 16 vCPUs (AMD EPYC, Intel Xeon).", "HISS single point with a search for lower states in our DFT code, 3 runs (232 atoms): 812 to 854 s each on 16 vCPUs (AMD EPYC).", "HISS single point with a search for lower states in our DFT code, 2 runs (230 to 231 atoms): 44 to 59 s each on one H100.", "RPBE single point with a search for lower states in our DFT code, 5 runs (230 to 232 atoms): 56 to 133 s each on 16 vCPUs (AMD EPYC, Intel Xeon).", "r²SCAN+rVV10 single point with a search for lower states in our DFT code, 5 runs (230 to 232 atoms): 77 to 243 s each on 16 vCPUs (AMD EPYC, Intel Xeon 6975P-C).", "r²SCAN displacements of hydrogen in our DFT code, 3 runs (232 atoms): 238 to 446 s each on 16 vCPUs (AMD EPYC, AMD EPYC 9755, Intel Xeon 6975P-C)."]}